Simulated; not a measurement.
{"formula": "Sc5MnIr6", "space_group": "Immm", "property": "Mössbauer parameters", "of": {"nucleus": "193Ir"}, "method": {"name": "r²SCAN", "program": "dft", "known_error": "These runs use the DFT code's usual PAW data, as the ground state did."}, "notes": ["The hyperfine field rests on the calculated magnetic order, leaves out its orbital and dipolar parts, which can be as large, and isn't given as a value. It has hardly been tested at this nucleus, and may be several times off.", "Spin–orbit coupling is left out, which can move the gradients at and beside Ir. In our tests it moved some heavy elements' by next to nothing, and Bi's in Bi₂Se₃ by over half.", "The gradients are those of the magnetic state, whose order, uneven filling of the orbitals or slight distortion can give a site a gradient or an asymmetry that the structure's symmetry forbids.", "Where the asymmetry is near 1, the signs and Vzz's axis say little.", "The remaining notes are on the crystal's structure and ground state.", "r²SCAN can give a metal moments that are too large, or that the real one lacks, and can choose the wrong order."], "values": {"sites": {"Ir1": {"isomer_shift_mm_per_s": 0.75, "quadrupole_splitting_mm_per_s": 1.42, "Vzz_1e21_V_per_m2": 8.32, "asymmetry": 0.82, "Vzz_axis": "along c", "contact_hyperfine_field_T": null}, "Ir2": {"isomer_shift_mm_per_s": 0.93, "quadrupole_splitting_mm_per_s": -1.17, "Vzz_1e21_V_per_m2": -7.53, "asymmetry": 0.24, "Vzz_axis": "along its bonds to Mn and Sc", "contact_hyperfine_field_T": null}}, "mean_isomer_shift_mm_per_s": 0.87}, "structure": {"cell": {"a": 4.5, "b": 6.387, "c": 13.487}, "sites": [["Sc", "2a", 0, 0, 0], ["Sc", "4i", 0, 0, 0.3376], ["Sc", "4j", 0.5, 0, 0.1674], ["Mn", "2d", 0.5, 0, 0.5], ["Ir", "4h", 0, 0.2496, 0.5], ["Ir", "8l", 0, 0.251, 0.1661]], "relaxed_in": "r²SCAN", "starting_structure": "a calculated one from the Alexandria database"}, "ground_state": {"method": "r²SCAN", "program": "dft", "energy_above_hull_meV_per_atom": 20, "magnetic_order": "ferromagnetic"}, "notes_on_the_results": {"notes": ["The parameters are for atoms at rest. Velocities are for the γ ray of 73 keV. The splitting has the sign of eQVzz, for the ground level's tabulated quadrupole moment Q of +751 mb (Stone, IAEA, INDC(NDS)-0833, 2021). A site's number counts its element's sites in the structure's order.", "At Ir1 the calculation gives a contact hyperfine field of −39.1 T, counted as positive along the crystal's net spin moment.", "At Ir2 the calculation gives a contact hyperfine field of −17.8 T, counted as positive along the crystal's net spin moment.", "By Löwdin's projections in the DFT code, Ir1's d orbitals hold 8.16 electrons, and dxy + dx²−y² − (dxz + dyz)/2 − dz² is +0.02, with z along the axis of Vzz; Ir2's d orbitals hold 8.14 electrons, and dxy + dx²−y² − (dxz + dyz)/2 − dz² is −0.02, with z along the axis of Vzz. These counts move charge from anions to cations, so they compare only between sites with like neighbours, and to about 0.03 electron. A positive imbalance makes Vzz more positive, but uneven p orbitals, which aren't counted, often outweigh it.", "The isomer shift is against Ir metal, from the density at the nucleus by a straight line that is fitted to the measured shifts of 7 sites. So few sites make the known error itself unsure, and five of them are complex ions, which we calculated in salts of our own choice."]}, "run_times": {"this_property": ["r²SCAN single point with electric field gradients (12 atoms, 960 k-points, spin-polarised): 73 s on 16 vCPUs (Intel Xeon).", "r²SCAN single point with electric field gradients on a coarser k-mesh as a check (12 atoms, 480 k-points, spin-polarised): 3.9 min on 4 vCPUs (Intel Xeon).", "r²SCAN single point (12 atoms, 480 k-points, spin-polarised): 62 s on 16 vCPUs (Intel Xeon).", "Together these used 52 vCPU-minutes."]}}